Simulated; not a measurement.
{"formula": "RuO4", "space_group": "P-43n", "property": "band gap under pressure", "method": {"name": "r²SCAN+rVV10, from cells of slightly less and more volume with the shape and atoms relaxed, at 0 K", "program": "dft", "known_error": "In our tests of r²SCAN on nine mostly stiff crystals without moments, the gap's dE/d ln V was on average 1.0 eV from the measured one and its dE/dP 7 meV per GPa, though a soft crystal's error per GPa can be many times that."}, "notes": ["Its molecules, chains or layers are only weakly bound to one another, so the modulus, and any slope per GPa, is rough.", "The remaining notes are on the crystal's structure and ground state.", "In a crystal of molecules, the gap in r²SCAN+rVV10 was typically 35 to 45% narrower than by G₀W₀ in our tests."], "structure": {"cell": {"a": 8.308}, "sites": [["Ru", "2a", 0, 0, 0], ["Ru", "6c", 0.25, 0.5, 0], ["O", "8e", 0.117, 0.117, 0.117], ["O", "24i", 0.1164, 0.3664, 0.3819]], "relaxed_in": "r²SCAN+rVV10", "starting_structure": "a calculated one from the Materials Project"}, "values": {"gap_slope_with_pressure_meV_per_GPa": -81.9, "gap_slope_with_log_volume_eV": 1.4, "least_direct_gap_slope_with_log_volume_eV": 1.4, "hydrostatic_bulk_modulus_GPa": 17.1}, "ground_state": {"method": "r²SCAN+rVV10", "program": "dft", "energy_above_hull_meV_per_atom": 88, "band_gap_eV": 2.63, "magnetic_order": "none"}, "notes_on_the_results": {"notes": ["With 2% less and more volume (steps of 0.02 in ln V), and the shape and atoms relaxed, the pressure changes by +0.37 and −0.32 GPa, which is a bulk modulus of 17.1 GPa.", "The r²SCAN+rVV10 gap changes by −28 meV when squeezed and by +28 meV when stretched, so dE/d ln V is 1.40 eV and dE/dP is −81.9 meV per GPa.", "The gap stays direct, so the least direct gap has nearly the same slope."]}, "run_times": {"this_property": ["r²SCAN+rVV10 relaxation in a fixed cell, 3 runs (40 atoms, 5×5×5 k-mesh): from 24 s (1 step) to 51 s (4 steps) on 16 vCPUs (Intel Xeon), summing to 1.7 min.", "r²SCAN+rVV10 single point with band energies, 3 runs (40 atoms, 3×3×3 k-mesh, bands at 6 k-points): 7 to 13 s each on 16 vCPUs, summing to 29 s.", "Together these used 35 vCPU-minutes."]}}